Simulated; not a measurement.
{"formula": "Rh3SnB", "space_group": "R-3m", "property": "orbital make-up of the electronic states", "method": {"name": "r²SCAN, with Löwdin's projections of the states", "program": "our DFT code", "known_error": "In our tests on 61 crystals, our DFT code and VASP agreed within 0.05 eV on a centre and 1 point on a share nine times in ten, but another choice of orbitals often changes a share by 10 to 60% of itself, and typically moves a centre by 0.1 eV, or by 0.3 for an early metal's d and 0.7 for a metal's p."}, "notes": ["Our DFT code projects the states on free atoms' orbitals, made orthogonal by Löwdin's method, and our own script averages over energy, so counts and shares are approximate.", "A shell's centre is the mean energy of the middle 80% of its filled states, over all its element's atoms, and its marks are the means around their 10% and 90% points. Its count includes its share of the bonds, so a formally empty shell has one too.", "Energies are from the Fermi level, and states are counted down to −12 eV, or −17 for Sn 5s, Sn 5p and B 2p. A shell may have gaps between its marks, so its centre is a mean and needn't be a level. Weight in a distant band can pull a mark far out, and the centre too.", "Densities of states are of both spins, and are converged to about 5%, except beside narrow peaks and in dips. Those at the Fermi level are averaged over about 0.1 eV, so beside a steep edge they take in its tail.", "The rest of the states lies in shells that aren't named, such as most elements' outer s, or in no orbital, as between the atoms. Most metals' empty p shells aren't projected on, so their neighbours' counts and shares take in part of that weight.", "These states are calculated without spin–orbit coupling, which would split Sn 5p."], "caution": "The crystal's structure or ground state is in some doubt; see the notes after the results.", "values": {"filled_shells": {"Rh 4d": {"electrons_per_atom": 8.3, "centre_eV": -2.74, "lower_mark_eV": -5.4, "upper_mark_eV": -0.7}, "Sn 5s": {"electrons_per_atom": 1.4, "centre_eV": -7.74, "lower_mark_eV": -9.6, "upper_mark_eV": -1.8}, "Sn 5p": {"electrons_per_atom": 2.4, "centre_eV": -3.8, "lower_mark_eV": -6.4, "upper_mark_eV": -1.2}, "B 2p": {"electrons_per_atom": 2.2, "centre_eV": -4.39, "lower_mark_eV": -6.1, "upper_mark_eV": -1.7}}, "states_at_the_fermi_level_per_eV_per_atom": 0.59, "mean_states_per_eV_per_atom_in_ranges_from_the_fermi_level": {"−1.5 to 0 eV": 1.0, "−0.3 to 0 eV": 0.57, "0 to 0.3 eV": 0.44, "0 to 1.5 eV": 0.36}, "shares_at_the_fermi_level_percent": {"Rh 4d": 82, "Sn 5p": 6, "Sn 5s": 4, "B 2p": 3, "the rest": 5}, "states_at_the_fermi_level_per_eV_per_atom_of_its_element": {"Rh 4d": 0.81, "Sn 5s": 0.13, "Sn 5p": 0.18, "B 2p": 0.086}}, "structure": {"cell": {"a": 5.545, "c": 16.039}, "sites": [["Rh", "18h", 0.1634, 0.8366, 0.4212], ["Sn", "6c", 0, 0, 0.1075], ["B", "6c", 0, 0, 0.3304]], "relaxed_in": "r²SCAN", "starting_structure": "a calculated one from the Alexandria database"}, "ground_state": {"method": "r²SCAN", "program": "our DFT code", "energy_above_hull_meV_per_atom": 40, "magnetic_order": "none"}, "notes_on_the_results": {"notes": ["Within 1.5 eV of the Fermi level the density of states, per eV and atom and averaged over about 0.1 eV, is highest (1.63) at −1.05 eV. It stays above half of that from −1.33 to −0.43 eV. Within 1.5 eV of the Fermi level it is lowest (0.26) at +0.60 eV.", "The remaining notes are on the crystal's structure and ground state.", "The crystal lies 40 meV per atom above another structure of this formula, one from OQMD in space group P4/mbm."]}, "run_times": {"this_property": ["Our DFT code, r²SCAN single point with density of states (10 atoms, 8×8×8 k-mesh, 14×14×14 k-mesh for the density of states): 21 s on 16 vCPUs (Intel Xeon)."]}}